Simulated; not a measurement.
{"defect": "a dangling bond on Si, backed by two Si and one O", "passivant": "F", "place": "0.4 Å into the Si from interface 4, the lower (001) face of Si under SiO₂", "stack": "La-doped HfO₂/SiO₂ on Si(001)", "series": ["one dangling bond's passivants (at H117, a dangling bond on Si, backed by two Si and one O) in a stack of La-doped HfO₂/SiO₂ on Si(001), by the passivant", "F on the dangling bonds in a stack of La-doped HfO₂/SiO₂ on Si(001)"], "model": "The clean cell has 287 atoms and is 10.9 × 10.9 Å in the plane. It repeats 16 Å of Si, 6 Å of amorphous SiO₂, 11 Å of amorphous HfO₂ and 6 Å of amorphous SiO₂, with no vacuum. The cell is a periodic stack of 16 Å of Si(001), at its own r²SCAN lattice in the plane, and 11 Å of amorphous HfO₂, of about 9.0 g/cm³, with 6 Å of amorphous SiO₂ between them on each side. Two La atoms (1.7×10¹⁴ cm⁻²) lie at each interface of the SiO₂ with the HfO₂, as a dipole layer. The channel's two faces have 24 Si–O and 4 Si–H bonds, and 2 Si–Si between their own atoms. The film has just enough oxygen to close every shell. The learned potentials NEP89 and PET-MAD melted the film and cooled it over about 160 ps, with restraints that kept the faces' chosen bonds, the layers and a small dipole, and kept it from crystallising. It was chosen from several such quenches for a clean gap and a weak field in the channel, in r²SCAN. r²SCAN made and undid 24 defects in it, to let it settle, and relaxed its atoms and its period. A real interface has many local structures, and this is only one model.", "method": "Plane-wave PAW DFT in our DFT code, with waves that fade out about a cutoff of 510 eV and end at 561, the one k-point (¼, ¼, ¼) and 0.01 eV of Gaussian smearing. The meta-GGA r²SCAN and the screened hybrid HSE06 each relaxed all the atoms, at a fixed lattice. The learned potential PET-MAD, which knows no charge, relaxed 10 starts of the bare defect and 40 with the passivant, and proposed their forms. Rough neutral single points, and then the relaxed states' orbitals, suggested which charges could be stable with the Fermi level between about -1.6 and 2.7 eV on HSE06's scale below. No charge past ±4 was tried, nor past ±2 in a cell that differs from the clean one only by an O atom or an added H. r²SCAN relaxed the likeliest forms, and any that were built by rule, with the charge +1, 0 or −1 when bare and 0 with the passivant. In each charge that the passivated one held, it also relaxed any new form among the lowest two that another learned potential found from those forms and 32 or more distortions. For the passivated defect that search had two rounds, whose starts and forms are counted together, repeats included. The second had more and other distortions, and handed up to twice as many forms to r²SCAN. HSE06 relaxed the lowest of them, and further starts. Each charge's lowest state was then solved again with a free spin and a search for lower electronic states. A charge counts only if it stays at the defect, and its periodic images are removed by this study's own solution of Komsa and Pasquarello's model for layered dielectrics. The single points are only of the charges that HSE06 holds. So small a cell can't show a shallow level. A layer's band edges are calculated apart, in the same functional on a k-mesh, and lined up by the potential at its inner atoms. They are the bulk material's, and lack a thin layer's confinement, though a monolayer's are those of the lone sheet. A crystal's have r²SCAN's shift from spin–orbit coupling, which nothing else has, and a glass's lie in the tails of its bands. No energy has vibrations or temperature.", "known_errors": "Against 10 measured activation energies of H₂'s reaction with dangling bonds and of the H's loss, with zero-point terms, HSE06 was 0.35 eV off on average (16% of their size). That missed our marks, but beat predicting no change between like cases. The others' mean misses were: HISS 0.36 eV (17%), r²SCAN 0.39 eV (18%). At the Si and Ge of a channel, its barriers counted from H₂ in the gas were on average 0.33 eV too low (21%), and its energies to free an H atom 0.48 eV too high (18%). Some of the measured barriers count from H₂ dissolved in the oxide, which could move that first error by 0.1 eV (6%) either way. Those are all in Si, SiGe, SiC or SiO₂, and no other material's, passivant's or step's energy was checked. r²SCAN's anharmonic X–H stretches were on average 2.6% from 12 measured ones, some of them on free surfaces. That failed our check, as it did no better between like cases than predicting no change. Against 10 measured levels of dangling bonds at Si and SiC under SiO₂, HSE06 was 0.58 eV off on average (28% of the gap). That failed our check, as it did no better between like cases than predicting no change. On Si its +1/0 levels were on average 0.31 eV too low (28%), and its 0/−1 levels 0.13 eV too high (12%). On SiC those of a C adatom over a second-layer C, which may not be the measured centre, were 2.01 eV too high (62%). Against 46 measured levels of main-group defects in bulk crystals, placed in the middle of such stacks' channels, HSE06 gave a value for 43, and was 0.13 eV off on average (7% of the gap). That missed our marks, but beat predicting no change between like cases. Against 24 measured levels of transition metals placed likewise, HSE06 was 0.18 eV off on average (13% of the gap). That passed our check. Against 9 measured levels in insulators, which are less surely assigned, HSE06 gave a value for 7, and was 0.54 eV off on average (8% of the insulator's calculated gap), mostly too low. That missed our marks, but beat predicting no change between like cases. Against 36 measured valence offsets at insulators, HSE06 was 0.73 eV off on average (36% of their size), mostly too low. That missed our marks, but beat predicting no change between like cases. HSE06's isotropic hyperfine couplings were a median of 22% from 9 measured ones. That missed our marks, but beat predicting no change between like cases. A 4×4 k-mesh moved r²SCAN's formation energies of seven defects by up to 0.03 eV (about 1%) in a stack on Si that is 12 Å wide, and a Si vacancy's by 0.18 eV (about 5%) in one of 11 Å. The search for forms had one round unless the method says two, and it can miss a lower one, above all in a glass. After one round, a harder search put some charge over 0.1 eV lower in r²SCAN in 18 of 70 random defects, by 0.55 eV on average (19% of those formation energies) and up to 1.3. After two, a third round did so in 8 of 50 others, by 0.47 eV on average (23% of those formation energies) and up to 1.0. A state with fewer than two unpaired electrons had our DFT code's light search for lower electronic states, and its standard one lowered none of 180 such states. In 139 defects, VASP's r²SCAN levels on the same structures differed by 0.02 eV on average (0.8% of the first layer's HSE06 gap). In 73 cases drawn at random, a wider search from another seed found a passivated form over 0.1 eV lower in r²SCAN for 21, by up to 3.44 eV (74% of its binding energy). In 69 cases, VASP's r²SCAN binding energy on the same structures differed by 0.03 eV on average (0.5%).", "notes": ["The stack was built round an H atom at this site, so a larger passivant may have less room than one that was there as the insulator grew.", "In each charge the search preferred forms in which the passivant stays as a cap on that atom. One with other bonds can be lower.", "The lone interstitial: In HSE06's charge +1 it brings the new bonds Si54–F288 and Si57–F288. In HSE06's charge −1 it brings the new bond Si57–F288.", "Bare: At a level outside the gap of Si, one of the two charges would in time give its carrier to those bands. It stays at the defect here, since this thin cell's gap is wider or its own atoms hold it.", "With the passivant: No other charge was run, as no form had an orbital at the defect that could take one in that range. This cell can't show a shallow level.", "With the passivant: The defect may have further levels in its own layer's wider gap, since a charge whose orbital lies in the bands of Si can't be kept on it here."], "conventions": "Edges, levels and orbitals count from each functional's own valence edge of Si, where that layer comes nearest to the bare defect, though a lone interstitial inside that layer counts from the edge at its own place. A built-in field makes that edge vary with depth, which moves any energy that changes the charge. A binding energy is what it takes to remove the passivant, and a reaction energy is negative where passivation gives energy off. An energy at an edge or at mid-gap has the Fermi level there in Si, and each defect in its lowest held charge. Atoms keep their numbers in the clean stack, added ones follow those, and z runs across the layers. Each near atom is at its periodic image nearest the defect, so a bond may cross the cell's edge. An IAO charge is an atom's charge in our DFT code's intrinsic atomic orbitals.", "band_edges_eV": {"HSE06": {"Si": {"valence": 0.0, "conduction": 1.13}, "amorphous HfO₂": {"valence": -2.75, "conduction": 2.8}, "amorphous SiO₂": {"valence": -3.7, "conduction": 3.78}}, "HISS": {"Si": {"valence": 0.0, "conduction": 1.41}, "amorphous HfO₂": {"valence": -3.14, "conduction": 3.22}, "amorphous SiO₂": {"valence": -4.2, "conduction": 4.35}}, "TASK": {"Si": {"valence": 0.0, "conduction": 1.0}, "amorphous HfO₂": {"valence": -2.48, "conduction": 2.83}, "amorphous SiO₂": {"valence": -3.46, "conduction": 5.03}}, "r²SCAN": {"Si": {"valence": 0.0, "conduction": 0.76}, "amorphous HfO₂": {"valence": -2.26, "conduction": 2.18}, "amorphous SiO₂": {"valence": -3.11, "conduction": 3.26}}, "G₀W₀ from HSE06, in the bulk crystal, on HSE06's scale, with no like correction to the defect's levels": {"known_error": "G₀W₀'s edges aren't shown to be better than the hybrids'. It has no vertex terms or vibrations, its gap of Si is 1.41 eV, or 26% over the 1.12 measured at room temperature, and a start from r²SCAN made seven crystals' gaps 6 to 15% narrower.", "Si": {"valence": -0.55, "conduction": 0.86}}}, "binding_energy_eV": {"against a free F atom": {"with both in charge 0": {"HSE06": 6.19, "HISS": 6.32, "r²SCAN": 6.32}, "at the valence edge": {"HSE06": 5.94, "HISS": 5.94, "r²SCAN": 6.32}, "at mid-gap": {"HSE06": 6.19, "HISS": 6.32, "r²SCAN": 6.32}, "at the conduction edge": {"HSE06": 6.19, "HISS": 6.32, "r²SCAN": 6.32}}, "against interstitial F, as found at one place 6.6 Å into the Si": {"at the valence edge, where HSE06 gives that the charge +1": {"HSE06": 2.72, "r²SCAN": 3.11}, "at mid-gap, where HSE06 gives that the charge +1": {"HSE06": 3.54, "r²SCAN": 3.49}, "at the conduction edge, where HSE06 gives that the charge −1": {"HSE06": 3.53, "r²SCAN": 3.56}}}, "reaction_energy_at_mid-gap_eV": {"exchanging atoms with F₂ molecules": {"HSE06": -5.42, "HISS": -5.67, "r²SCAN": -5.47}, "from HF, giving off 1/2 H₂": {"HSE06": -2.51, "HISS": -2.63, "r²SCAN": -2.65}}, "effect on the gap of Si": {"bare, it has a deep level in the gap; with the passivant, it is neutral across the gap": ["HSE06", "HISS"], "bare, it is neutral across the gap; with the passivant, it is neutral across the gap": ["r²SCAN"]}, "lowest_held_charges_as_the_Fermi_level_rises_through_that_gap": {"bare": {"HSE06": ["+1", "0"], "HISS": ["+1", "0"], "TASK": ["0", "−1"], "r²SCAN": ["0"]}, "passivated": {"HSE06": ["0"], "HISS": ["0"], "r²SCAN": ["0"]}}, "charge_transition_levels_eV": {"bare": {"+1/0": {"HSE06": 0.26, "HISS": 0.38, "TASK": -0.22, "r²SCAN": -0.01}, "0/−1": {"HSE06": 1.13, "HISS": 1.51, "TASK": 0.81, "r²SCAN": 0.89}}, "passivated": "No deep level was found."}, "agreement_of_the_functionals": {"spread_of_the_binding_energy_at_mid-gap": "0.13 eV, or 2% of HSE06's binding energy", "all_give_the_reaction_with_the_elements_one_sign": true, "all_give_one_effect_on_the_gap": false}, "bare_at_mid-gap_in_HSE06": [{"charge": "0", "net_spin_moment_mu_B": 1, "atoms": [{"atom": "Si7", "bonds_angstrom": {"O110": 1.658, "Si16": 2.361, "Si15": 2.364}, "bond_angles_degrees": [107.3, 109.0, 112.5], "iao_charge": 0.54, "iao_charge_in_the_clean_stack": 0.69}], "largest_move_of_a_host_atom_angstrom": {"within 5 Å": 0.04, "beyond": 0.01}, "hirshfeld_spins": {"Si7": 0.6}, "hyperfine_couplings_MHz": [{"atom": "Si7", "isotope": "Si-29", "isotropic": -483.0, "principal_values": [-613.7, -419.3, -415.9]}, {"atom": "Si15", "isotope": "Si-29", "isotropic": -41.1, "principal_values": [-55.4, -34.9, -32.9]}, {"atom": "O110", "isotope": "O-17", "isotropic": -36.2, "principal_values": [-51.7, -28.9, -28.1]}, {"atom": "Si16", "isotope": "Si-29", "isotropic": -37.3, "principal_values": [-48.5, -32.6, -30.7]}], "localised_orbitals": [{"eV": -0.2, "spin": "up", "filling": 1.0, "share_on_the_near_atoms": 0.47, "largest_shares": {"Si7": 0.22, "Si16": 0.05, "Si15": 0.04}}, {"eV": -0.15, "spin": "up", "filling": 1.0, "share_on_the_near_atoms": 0.48, "largest_shares": {"Si7": 0.21, "Si15": 0.06, "Si16": 0.03, "Si20": 0.03}}], "included_correction_for_periodic_images_eV": 0.0}], "passivated_in_HSE06": [{"charge": "0", "net_spin_moment_mu_B": 0, "atoms": [{"atom": "F288", "bonds_angstrom": {"Si7": 1.593}, "iao_charge": -0.54}, {"atom": "Si7", "bonds_angstrom": {"F288": 1.593, "O110": 1.639, "Si16": 2.361, "Si15": 2.362}, "bond_angles_degrees": [106.1, 107.4, 109.4, 110.3, 110.3, 113.0], "iao_charge": 1.16, "iao_charge_in_the_clean_stack": 0.69}], "new_bonds_angstrom": {"Si7–F288": 1.59}, "largest_move_of_a_host_atom_angstrom": {"within 5 Å": 0.05, "beyond": 0.01}, "included_correction_for_periodic_images_eV": 0.0, "near_atoms_angstrom": {"F288": [0.34, 0.28, -0.67], "Si7": [-0.34, -0.28, 0.67], "O110": [-1.43, -1.4, 0.19], "Si16": [1.27, -1.38, 2.0], "Si15": [-1.45, 1.46, 1.81], "Si2": [-2.45, -2.53, 0.81], "O118": [2.53, 2.81, -0.69], "O116": [3.16, -2.19, -0.54], "Si6": [2.5, -2.92, 0.74], "O143": [0.87, 2.73, -2.84], "Si4": [-3.21, 2.6, 0.57], "Si23": [-0.03, 2.72, 3.24], "Si24": [2.69, 0.0, 3.28], "Si20": [-2.67, 0.1, 3.39], "O108": [-4.12, 1.3, 0.18], "O254": [-1.02, 1.4, -3.97], "Si21": [-0.03, -2.83, 3.32], "Si223": [1.72, 3.65, -1.82], "Si12": [-3.98, -1.35, 2.14]}}], "run_times": ["r²SCAN relaxation in our DFT code, 32 runs (286 to 288 atoms): 154 to 1,880 s each on 16 vCPUs (AMD EPYC, AMD EPYC 9755, AMD EPYC 9R45, Intel Xeon, Intel Xeon 6975P-C).", "search of the defect's forms with the learned potential PET-MAD, 5 runs (286 to 288 atoms): 161 to 544 s each on 16 vCPUs (AMD EPYC, Intel Xeon).", "r²SCAN single point with a search for lower states in our DFT code, 7 runs (286 to 288 atoms): 199 to 781 s each on 32 vCPUs (AMD EPYC, Intel Xeon).", "r²SCAN rough single points on the proposed forms in our DFT code, 11 runs (286 to 288 atoms): 68 to 394 s each on 16 vCPUs (AMD EPYC, Intel Xeon, Intel Xeon 6975P-C).", "HSE06 relaxation in our DFT code, 7 runs (287 to 288 atoms): 424 to 4,998 s each on 32 vCPUs (AMD EPYC, AMD EPYC 9755, Intel Xeon).", "HSE06 single point with a search for lower states in our DFT code, 4 runs (286 to 287 atoms): 69 to 79 s each on one H200.", "HSE06 relaxation in our DFT code, 3 runs (286 atoms): 23 to 38 s each on one H200.", "HISS single point with a search for lower states in our DFT code, 4 runs (286 to 287 atoms): 90 to 105 s each on one H200.", "TASK single point with a search for lower states in our DFT code, 4 runs (286 to 287 atoms): 188 to 479 s each on 32 vCPUs (AMD EPYC).", "relaxations with a learned potential, and not DFT, 6 runs (287 to 288 atoms): 6 to 14 s each on one shared H100.", "HSE06 single point with a search for lower states in our DFT code, 4 runs (287 to 288 atoms): 71 to 85 s each on one H100.", "HISS single point with a search for lower states in our DFT code (287 atoms): 94 s on one H100."]}